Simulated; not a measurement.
{"formula": "K3SbS4", "space_group": "Cmc2_1", "property": "the electronic and static permittivities, Born charges and optical vibrations at Γ", "method": {"name": "the dielectric response, starting from the crystal as relaxed in r²SCAN+D3", "program": "our DFT code", "run_in": "r²SCAN+D3", "as_run": ["Our DFT code calculated the response to a field and the vibrations at Γ by perturbation theory in r²SCAN+D3, for the relaxed crystal."], "by_quantity": ["birefringence: r²SCAN+D3, of the electrons alone, at long wavelengths; in size", "refractive index: r²SCAN+D3, of the electrons alone, at long wavelengths"], "in_general": "Perturbation theory gives the electronic permittivity and, except in most magnets, the Born charges. Where it can't take the ground state's functional, another stands in. Harmonic vibrations give the ions' part. Against measurements, r²SCAN's electronic permittivity was typically 5% off (HSE06's 2%), at worst 31% high or 66% low, and the top frequency 3%. Across 120 crystals, r²SCAN's static permittivity was typically 4% off below 20, and 21% above. Our DFT code gives the electrons' response and force constants. A repeat uses VASP. Our own scripts take slopes where runs give only forces or Berry phases, impose symmetry and sum rules, find the modes, and apply Gonze and Lee's formulas."}, "notes": ["Our DFT code calculated the response to a field and the vibrations at Γ by perturbation theory in r²SCAN+D3, for the relaxed crystal."], "structure": {"cell": {"a": 10.579, "b": 11.223, "c": 7.634}, "sites": [["K", "4a", 0, 0.2021, 0], ["K", "8b", 0.2232, 0.4694, 0.0089], ["Sb", "4a", 0, 0.2553, 0.5009], ["S", "4a", 0, 0.07, 0.3565], ["S", "4a", 0, 0.4104, 0.2936], ["S", "8b", 0.1807, 0.2709, 0.6776]], "relaxed_in": "r²SCAN+D3", "starting_structure": "a measured one from the Crystallography Open Database"}, "values": {"electronic_permittivity": 3.71, "static_permittivity": 6.9, "refractive_index": 1.925, "birefringence": 0.018, "lowest_optical_vibration_at_Γ_in_cm⁻¹": 23, "highest_vibration_at_Γ_without_the_longitudinal_shift_in_cm⁻¹": 379, "highest_vibration_at_Γ_with_the_longitudinal_shift_in_cm⁻¹": 390}, "notes_on_the_results": {"notes": ["Electronic permittivity ε∞, with the ions held: 3.74 along a, 3.67 along b and 3.71 along c, with a mean of 3.71. Well below the gap and above the vibrations, the mean gives a refractive index of 1.925, and the birefringence is 0.018.", "Born charges in e, as means over directions: K1 +1.17 (principal values +1.06, +1.10 and +1.36), K2 +1.17 (principal values +1.05, +1.08 and +1.39), Sb +2.91, S1 −1.66 (principal values −2.25, −1.41 and −1.31), S2 −1.63 (principal values −2.23, −1.33 and −1.32), S3 −1.57 (principal values −2.10, −1.34 and −1.27). For a shift and a field along c they are +1.36, +1.08, +2.92, −1.43, −1.86 and −1.58.", "Static permittivity, with the ions free and the cell held: 7.47 along a, 6.46 along b and 6.84 along c, with a mean of 6.93. Of the 3.22 that the ions add to the mean, 0.61 comes from the vibration at 68 cm⁻¹ (kinetic energy 82% K and 12% Sb), 0.44 from that at 199 cm⁻¹ (71% S and 21% K) and 0.40 from that at 200 cm⁻¹ (72% S and 21% K). The lowest vibration that adds 0.1 or more is at 50 cm⁻¹ (51% K, 27% S and 22% Sb), and adds 0.11. The polar vibrations' mean frequency, weighted by what each adds and taken over inverse squares, is 100 cm⁻¹.", "Optical vibrations at Γ, without the longitudinal shift, run from 23 to 379 cm⁻¹, and number 45. The lowest one's kinetic energy is 75% K and 21% S, and the highest one's 73% S and 27% Sb. With the field that a long polar wave brings, the highest frequency in any direction is 390 cm⁻¹."]}, "run_times": {"this_calculation": ["Our DFT code, r²SCAN+D3 DFPT Γ-point phonons, permittivity and Born charges with their ground state (16 atoms, 32 k-points, 32-point k-mesh for the density and further k-points of its own for the field's response): 51 s on 16 vCPUs (AMD EPYC)."]}}